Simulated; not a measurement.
{"formula": "CaY2Mg", "space_group": "P4/mmm", "property": "electric field gradients and quadrupole couplings", "method": {"name": "r²SCAN", "program": "dft", "known_error": "In our tests on 74 crystals, 83 quadrupole couplings of various elements lay typically 10% from the measured ones, and within 25% four times in five, though small ones can be far off."}, "notes": ["The gradients are for atoms at rest. Vzz is the tensor's principal value of largest size. A coupling is the size of eQVzz/h, for the isotope's tabulated quadrupole moment Q (Stone, IAEA, INDC(NDS)-0833, 2021)."], "caution": "Some of these results are doubtful; see the notes after them.", "structure": {"cell": {"a": 3.79, "c": 9.121}, "sites": [["Ca", "1a", 0, 0, 0], ["Y", "2h", 0.5, 0.5, 0.2995], ["Mg", "1b", 0, 0, 0.5]], "relaxed_in": "r²SCAN", "starting_structure": "a calculated one from the Alexandria database"}, "values": {"sites": {"Ca": {"Vzz_1e21_V_per_m2": -1.48, "asymmetry": 0.0, "isotope": "43Ca", "quadrupole_coupling_size_MHz": 1.46, "highest_NQR_line_MHz": 0.313}, "Y": {"Vzz_1e21_V_per_m2": 0.43, "asymmetry": 0.0}, "Mg": {"Vzz_1e21_V_per_m2": 0.67, "asymmetry": 0.0, "Vzz_axis": "along c", "isotope": "25Mg", "quadrupole_coupling_size_MHz": 3.24, "highest_NQR_line_MHz": 0.971}}}, "ground_state": {"method": "r²SCAN", "program": "dft", "energy_above_hull_meV_per_atom": 75, "magnetic_order": "none"}, "notes_on_the_results": {"notes": ["At Ca and Y, a coarser mesh of k-points may change the gradient by up to a quarter, or by 0.04 × 10²¹ V/m² where it is small."]}, "run_times": {"this_property": ["r²SCAN single point with electric field gradients (4 atoms, 7,744 k-points): 15 s on 16 vCPUs (Intel Xeon).", "r²SCAN single point with electric field gradients (4 atoms, 2,904 k-points): 27 s on 4 vCPUs (Intel Xeon).", "Together these used 5.8 vCPU-minutes."]}}